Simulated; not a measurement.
{"formula": "CsSbF4", "space_group": "Pbam", "property": "spin–orbit splittings at the band edges", "method": {"name": "r²SCAN with spin–orbit coupling", "program": "dft", "known_error": "In our tests on 11 semiconductors with no atom heavier than tellurium, r²SCAN's split-off energies were typically 5% under the measured ones (in Carrier and Wei, arXiv:cond-mat/0403409), while its gaps are usually too narrow, and its spin splittings have had only one test against measurement (Sakano et al., arXiv:1205.3005)."}, "notes": ["The bands, and so the gap, were made self-consistent with spin–orbit coupling, with no atom moved.", "The crystal has an inversion, which with time reversal keeps every level twofold, so no band's spins are split.", "Coordinates of k are in the reciprocal axes of the conventional cell.", "The remaining notes are on the crystal's structure and ground state.", "The gap of a halide in r²SCAN is typically 25 to 35% too narrow, by our tests."], "values": {"r²SCAN_gap_without_the_coupling_eV": 5.09, "r²SCAN_gap_with_the_coupling_eV": 5.04, "valence_top_at": "near k = (0.48, 0, 0)", "conduction_bottom_at": "Γ", "valence_spin_splitting_meV": 0, "valence_spin_splitting_coefficient_α_eV_Å": 0, "conduction_spin_splitting_meV": 0, "conduction_spin_splitting_coefficient_α_eV_Å": 0}, "structure": {"cell": {"a": 9.624, "b": 15.711, "c": 6.342}, "sites": [["Cs", "4g", 0.0913, 0.1156, 0], ["Cs", "4h", 0.1391, 0.7622, 0.5], ["Sb", "4g", 0.0288, 0.3712, 0], ["Sb", "4h", 0.2133, 0.499, 0.5], ["F", "4g", 0.1124, 0.7181, 0], ["F", "4h", 0.1629, 0.0968, 0.5], ["F", "8i", 0.11, 0.2949, 0.2237], ["F", "8i", 0.1238, 0.5856, 0.2441], ["F", "8i", 0.159, 0.9527, 0.2797]], "relaxed_in": "r²SCAN", "starting_structure": "a measured one from the Crystallography Open Database"}, "ground_state": {"method": "r²SCAN", "program": "dft", "energy_above_hull_meV_per_atom": 0, "magnetic_order": "none"}, "notes_on_the_results": {"notes": ["Without the coupling, neither edge is a threefold level that lies clear of the other bands, so no split-off energy is given."]}, "run_times": {"this_property": ["r²SCAN+SOC single point with band energies (48 atoms, 12 k-points, with a search for the band edges): 3.2 h on 16 vCPUs (AMD EPYC)."]}}